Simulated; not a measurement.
{"formula": "(NH4)2Fe(SO4)2·6H2O", "space_group": "P2_1/c", "property": "electric field gradients and quadrupole couplings", "method": {"name": "r²SCAN+U+rVV10 (U = 2.5 eV on Fe)", "program": "dft", "known_error": "In our tests on 74 crystals, none a known magnet or with a U, 83 quadrupole couplings lay typically 10% from the measured ones, but small ones can be far off, and in four salts with nearly degenerate d orbitals Fe's Mössbauer splittings were mostly 1.6 to 3 times too large."}, "notes": ["The gradients are for atoms at rest. Vzz is the tensor's principal value of largest size. A coupling is the size of eQVzz/h, for the isotope's tabulated quadrupole moment Q (Stone, IAEA, INDC(NDS)-0833, 2021). A site's number counts its element's sites in the structure's order.", "The gradients are those of the magnetic state, whose order, uneven filling of the orbitals or slight distortion can give a site a gradient or an asymmetry that the structure's symmetry forbids. Where it makes a site's atoms differ, the largest is given. An NQR line leaves out the hyperfine field of that order, which would split it.", "Our tests had no ²H, and no ¹⁴N in a molecule. Where water or a CH₃, NH₃ or NH₄ group turns, a measured coupling is an average, and can be far smaller.", "The remaining notes are on the crystal's structure and ground state.", "In our tests on oxides, the gap in r²SCAN with a U missed measured ones by 0.5 eV on average, and was about as often too wide as too narrow.", "r²SCAN+U+rVV10 can choose the wrong magnetic order, or give one to a crystal that really has none."], "caution": "Some of these results are doubtful; see the notes after them.", "values": {"sites": {"N": {"Vzz_1e21_V_per_m2": 0.51, "asymmetry": 0.58, "Vzz_axis": "at 22° to the line to its nearest atom, an H", "isotope": "14N", "quadrupole_coupling_size_MHz": 0.253, "highest_NQR_line_MHz": 0.226}, "H1": {"Vzz_1e21_V_per_m2": 3.41, "asymmetry": 0.1, "isotope": "2H", "quadrupole_coupling_size_MHz": 0.235, "highest_NQR_line_MHz": 0.183}, "H2": {"Vzz_1e21_V_per_m2": 3.14, "asymmetry": 0.12, "isotope": "2H", "quadrupole_coupling_size_MHz": 0.217, "highest_NQR_line_MHz": 0.169}, "H3": {"Vzz_1e21_V_per_m2": 3.62, "asymmetry": 0.11, "isotope": "2H", "quadrupole_coupling_size_MHz": 0.25, "highest_NQR_line_MHz": 0.194}, "H4": {"Vzz_1e21_V_per_m2": 2.91, "asymmetry": 0.02, "isotope": "2H", "quadrupole_coupling_size_MHz": 0.201, "highest_NQR_line_MHz": 0.152}, "H5": {"Vzz_1e21_V_per_m2": 3.42, "asymmetry": 0.11, "isotope": "2H", "quadrupole_coupling_size_MHz": 0.236, "highest_NQR_line_MHz": 0.184}, "H6": {"Vzz_1e21_V_per_m2": 3.29, "asymmetry": 0.13, "isotope": "2H", "quadrupole_coupling_size_MHz": 0.227, "highest_NQR_line_MHz": 0.178}, "H7": {"Vzz_1e21_V_per_m2": 3.44, "asymmetry": 0.12, "isotope": "2H", "quadrupole_coupling_size_MHz": 0.238, "highest_NQR_line_MHz": 0.186}, "H8": {"Vzz_1e21_V_per_m2": 2.67, "asymmetry": 0.02, "isotope": "2H", "quadrupole_coupling_size_MHz": 0.185, "highest_NQR_line_MHz": 0.139}, "H9": {"Vzz_1e21_V_per_m2": 3.07, "asymmetry": 0.01, "isotope": "2H", "quadrupole_coupling_size_MHz": 0.212, "highest_NQR_line_MHz": 0.16}, "H10": {"Vzz_1e21_V_per_m2": 2.72, "asymmetry": 0.01, "isotope": "2H", "quadrupole_coupling_size_MHz": 0.188, "highest_NQR_line_MHz": 0.142}, "Fe": {"Vzz_1e21_V_per_m2": 19.3, "asymmetry": 0.27}, "S": {"Vzz_1e21_V_per_m2": -1.28, "asymmetry": 0.24, "isotope": "33S", "quadrupole_coupling_size_MHz": 2.14, "highest_NQR_line_MHz": 1.08}, "O1": {"Vzz_1e21_V_per_m2": -12.3, "asymmetry": 0.8, "isotope": "17O", "quadrupole_coupling_size_MHz": 7.62, "highest_NQR_line_MHz": 2.08}, "O2": {"Vzz_1e21_V_per_m2": 13.5, "asymmetry": 0.04, "isotope": "17O", "quadrupole_coupling_size_MHz": 8.35, "highest_NQR_line_MHz": 2.5}, "O3": {"Vzz_1e21_V_per_m2": -12.9, "asymmetry": 0.82, "isotope": "17O", "quadrupole_coupling_size_MHz": 7.99, "highest_NQR_line_MHz": 2.18}, "O4": {"Vzz_1e21_V_per_m2": 13.1, "asymmetry": 0.11, "isotope": "17O", "quadrupole_coupling_size_MHz": 8.14, "highest_NQR_line_MHz": 2.44}, "O5": {"Vzz_1e21_V_per_m2": -12.9, "asymmetry": 0.73, "isotope": "17O", "quadrupole_coupling_size_MHz": 7.99, "highest_NQR_line_MHz": 2.21}, "O6": {"Vzz_1e21_V_per_m2": 13.4, "asymmetry": 0.03, "isotope": "17O", "quadrupole_coupling_size_MHz": 8.3, "highest_NQR_line_MHz": 2.49}, "O7": {"Vzz_1e21_V_per_m2": 13.3, "asymmetry": 0.04, "isotope": "17O", "quadrupole_coupling_size_MHz": 8.26, "highest_NQR_line_MHz": 2.48}}}, "structure": {"cell": {"a": 6.25, "b": 12.287, "c": 9.055, "beta": 106.99}, "sites": [["N", "4e", 0.3549, 0.1597, 0.6443], ["H", "4e", 0.0051, 0.6922, 0.6452], ["H", "4e", 0.0626, 0.5994, 0.7712], ["H", "4e", 0.1005, 0.1188, 0.2659], ["H", "4e", 0.1923, 0.1692, 0.5768], ["H", "4e", 0.3235, 0.0903, 0.2264], ["H", "4e", 0.3277, 0.6494, 0.5258], ["H", "4e", 0.3445, 0.5602, 0.4079], ["H", "4e", 0.3788, 0.0793, 0.679], ["H", "4e", 0.3889, 0.2098, 0.7387], ["H", "4e", 0.4565, 0.1794, 0.5766], ["Fe", "2a", 0, 0, 0], ["S", "4e", 0.265, 0.6279, 0.0844], ["O", "4e", 0.0309, 0.1172, 0.8341], ["O", "4e", 0.0545, 0.6729, 0.1046], ["O", "4e", 0.1671, 0.1122, 0.1813], ["O", "4e", 0.2187, 0.5583, 0.9471], ["O", "4e", 0.3079, 0.571, 0.5051], ["O", "4e", 0.3847, 0.5635, 0.2235], ["O", "4e", 0.4134, 0.7201, 0.07]], "relaxed_in": "r²SCAN+U+rVV10 (U = 2.5 eV on Fe)", "starting_structure": "a measured one from the Crystallography Open Database"}, "ground_state": {"method": "r²SCAN+U+rVV10", "program": "dft", "energy_above_hull_meV_per_atom": 0, "magnetic_order": "ferromagnetic", "kind_of_order_is_decided_in_this_method": false}, "notes_on_the_results": {"notes": ["By Löwdin's projections, N's p orbital along the axis of Vzz holds 1.40 electrons, and the two across it 1.42 each on average. These counts move charge from anions to cations, so they compare only between sites with like neighbours, and to about 0.03 electron. In our tests an imbalance of under 0.2 electron followed the gradient poorly.", "Where the asymmetry is near 1, Vzz's sign and axis say little.", "The remaining notes are on the crystal's structure and ground state.", "The magnetic order is undecided, since the lowest states are too close to rank with confidence.", "The electrons with a U may settle in several states, and this is the lowest that a search found in this cell."]}, "run_times": {"this_property": ["r²SCAN+U+rVV10 single point with electric field gradients (78 atoms, 60 k-points, spin-polarised): 7.5 min on 16 vCPUs (Intel Xeon).", "r²SCAN+U+rVV10 single point (78 atoms, 60 k-points, spin-polarised): 2.6 min on 16 vCPUs (Intel Xeon).", "Together these used 2.7 vCPU-hours."]}}